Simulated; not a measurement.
{"formula": "Na2CrZr2Se6", "space_group": "C2/m", "property": "band gap", "method": {"name": "HSE06, without phonons or spin–orbit coupling", "program": "dft", "known_error": "In our tests on 44 magnetic insulators of 3d metals, HSE06 missed the measured gap, mostly an edge of absorption, by 0.7 eV on average, and was usually too wide."}, "notes": ["Whether the gap is direct is judged in the zone of the magnetic cell, which is twice as large as the crystal's primitive cell and folds its bands.", "HSE06 can open a false gap in a magnetic chalcogenide, pnictide or intermetallic compound of V, Cr, Fe, Co or Ni that is really a metal, or make a real gap far too wide: in one of our tests three times the measured one.", "The remaining notes are on the crystal's structure and ground state.", "r²SCAN can choose the wrong magnetic order, or give one to a crystal that really has none."], "caution": "The crystal's structure or ground state is in some doubt; see the notes after the results.", "values": {"band_gap_eV": 0.87, "gap_type": "direct", "least_direct_gap_eV": 0.87}, "structure": {"cell": {"a": 6.637, "b": 11.562, "c": 7.352, "beta": 107.33}, "sites": [["Na", "4g", 0, 0.1645, 0], ["Cr", "2c", 0, 0, 0.5], ["Zr", "4h", 0, 0.3289, 0.5], ["Se", "4i", 0.2532, 0, 0.2906], ["Se", "8j", 0.245, 0.165, 0.7211]], "relaxed_in": "r²SCAN", "starting_structure": "a calculated one from the Alexandria database"}, "ground_state": {"method": "r²SCAN", "program": "dft", "energy_above_hull_meV_per_atom": 16, "band_gap_eV": 0.11, "magnetic_order": "antiferromagnetic"}, "notes_on_the_results": {"notes": ["The remaining notes are on the crystal's structure and ground state.", "Calculated moments can open a gap as narrow as this crystal's in one that is really a metal, as r²SCAN's do in TaSe₂, though a real gap may also be wider."]}, "run_times": {"this_property": ["HSE06 single point with band energies, 3 runs (22 atoms, 18 k-points, spin-polarised): from 34 s (bands at 5 k-points) to 74 s (bands at 8 k-points) on 32 vCPUs, summing to 2.5 min.", "PBEsol+U single point, 2 runs (22 atoms, 9 k-points, spin-polarised): 8 s each on 4 vCPUs (AMD EPYC).", "PBEsol+U search for the lowest filling of the orbitals (22 atoms, 9 k-points, spin-polarised, light settings): 81 s on 4 vCPUs (AMD EPYC).", "Together these used 85 vCPU-minutes."]}}